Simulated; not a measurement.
{"formula": "Zr2NiPdCu2In2", "space_group": "P-4m2", "property": "relaxed structure and formation energy", "method": {"name": "r²SCAN", "program": "dft", "known_error": "On alloys and other crystals with few anions or none in our tests, it missed measured formation enthalpies by 0.05 eV per atom and volumes by 1.5% on average. Its competing phases and elements may have used any of our builds. Put on one zero, their energies agreed within 0.13 meV per atom in nine of ten, but about one magnetic run in fifty ended in another state."}, "notes": ["A learned potential took the relaxation's first steps, and DFT finished it. No distortion of lower symmetry was looked for, except any that an order of spins or orbitals brings, so the crystal may be unstable against one.", "The hull is built from a list of measured and predicted phases of these elements, in the same method. Most of those were relaxed by a learned potential and then loosely by DFT, which in a few left the potential's cell as it was.", "In our tests the cohesive energies of 22 transition metals missed by 0.4 eV per atom on average, and a compound carries its elements' errors in proportion.", "The states at the Fermi level are averaged over about 0.1 eV.", "A label such as Cu1 counts that element's sites, in the structure's order.", "Our list of phases has no other structure of this formula, so none was compared."], "values": {"formation_energy_eV_per_atom": -0.455, "energy_above_hull_meV_per_atom": 4, "cohesive_energy_eV_per_atom": 4.54, "band_gap_eV": 0.0, "states_at_fermi_level_per_eV_per_atom": 0.37, "unenhanced_sommerfeld_coefficient_mJ_per_K2_per_mol_of_atoms": 0.87, "density_g_per_cm3": 8.88, "volume_Å3_per_atom": 16.45, "magnetic_order": "none", "dimensions_of_bonding": 3, "is_polar": false, "nearest_neighbours_Å": {"Zr–Cu": 2.74, "Zr–Ni": 2.74, "Cu–In": 2.75, "Ni–In": 2.75, "Pd–In": 2.8}, "neighbours": {"Zr": "2 Ni at 2.74 Å, 4 Cu (2 at 2.74 and 2 at 2.82 Å), 2 Pd at 2.82 Å and 6 In (1 at 3.12, 4 at 3.19 and 1 at 3.33 Å)", "Ni": "4 Zr at 2.74 Å, 4 In at 2.75 Å and 6 Cu (4 at 3.19 and 2 at 3.23 Å)", "Pd": "4 In at 2.80 Å, 4 Zr at 2.82 Å and 6 Cu (4 at 3.19 and 2 at 3.23 Å)", "Cu1": "4 Zr at 2.74 Å, 4 In at 2.75 Å, 4 Ni at 3.19 Å and 2 Pd at 3.23 Å", "Cu2": "4 In at 2.80 Å, 4 Zr at 2.82 Å, 4 Pd at 3.19 Å and 2 Ni at 3.23 Å", "In": "2 Ni at 2.75 Å, 4 Cu (2 at 2.75 and 2 at 2.80 Å), 2 Pd at 2.80 Å and 6 Zr (1 at 3.12, 4 at 3.19 and 1 at 3.33 Å)"}, "lowest_mixture_of_other_formulas": [{"formula": "ZrNiIn", "space_group": "Pmma", "share_of_atoms": 0.375, "formation_energy_eV_per_atom": -0.497, "structure_is_from": "Alexandria"}, {"formula": "ZrPdCuIn", "space_group": "F-43m", "share_of_atoms": 0.273, "formation_energy_eV_per_atom": -0.532, "structure_is_from": "our own calculations"}, {"formula": "ZrPdCu4", "space_group": "F-43m", "share_of_atoms": 0.204, "formation_energy_eV_per_atom": -0.342, "structure_is_from": "OQMD"}, {"formula": "Cu2ZrIn", "space_group": "Fm-3m", "share_of_atoms": 0.091, "formation_energy_eV_per_atom": -0.281, "structure_is_from": "the Materials Project"}, {"formula": "Pd2In3", "space_group": "P-3m1", "share_of_atoms": 0.057, "formation_energy_eV_per_atom": -0.556, "structure_is_from": "the Materials Project"}], "energy_above_that_mixture_meV_per_atom": 4}, "structure": {"cell": {"a": 4.518, "c": 6.45}, "sites": [["Zr", "2g", 0, 0.5, 0.2393], ["Ni", "1a", 0, 0, 0], ["Pd", "1c", 0.5, 0.5, 0.5], ["Cu", "1b", 0.5, 0.5, 0], ["Cu", "1d", 0, 0, 0.5], ["In", "2g", 0, 0.5, 0.7555]], "relaxed_in": "r²SCAN", "before_relaxation": {"source": "a calculated one from the Open Quantum Materials Database", "space_group": "P-4m2", "cell": {"a": 4.537, "c": 6.501}, "sites": [["Zr", "2g", 0, 0.5, 0.2398], ["Ni", "1a", 0, 0, 0], ["Pd", "1c", 0.5, 0.5, 0.5], ["Cu", "1b", 0.5, 0.5, 0], ["Cu", "1d", 0, 0, 0.5], ["In", "2g", 0, 0.5, 0.7555]]}}, "notes_on_the_results": {"notes": ["The formation energy is relative to ω-Zr (lower in r²SCAN than its usual form), ferromagnetic fcc Ni, fcc Pd (ferromagnetic in r²SCAN, unlike the real metal; the moments lower that metal by about 10 meV per Pd atom), fcc Cu and tetragonal In.", "No lower state came from starting with parallel or opposed spins."]}, "run_times": {"relaxation_and_ground_state": ["The learned potential PET-OMat, first guess at the structure, which DFT may not use (8 atoms): 9 s on 4 vCPUs (AMD EPYC).", "r²SCAN single point, 9 runs: from 9 s (8 atoms, 256 k-points, light settings) to 40 s (16 atoms, 128 k-points, spin-polarised, light settings) on 4 vCPUs (AMD EPYC), summing to 3.4 min.", "r²SCAN single point (16 atoms, 128 k-points, spin-polarised, light settings): 19 s on 16 vCPUs (AMD EPYC).", "r²SCAN relaxation (8 atoms, 256 k-points, 4 steps): 18 s on 4 vCPUs (AMD EPYC).", "r²SCAN single point with band energies (8 atoms, 360 k-points, bands at 160 k-points): 32 s on 4 vCPUs (AMD EPYC).", "Together these used 22 vCPU-minutes."]}}